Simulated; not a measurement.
{"formula": "Dy5C2Br9", "space_group": "P2_1/c", "property": "band gap", "method": {"name": "HSE06, without phonons or spin–orbit coupling", "program": "our DFT code", "known_error": "In our tests on six semiconductors with 4f electrons in the core, HSE06's gap was narrower than the measured one, mostly an edge of absorption, by 0.35 eV on average and by up to 0.6."}, "notes": ["Real 4f levels can lie within the gap, and absorb light below it.", "Coordinates of k are in the reciprocal axes of the conventional cell.", "The remaining notes are on the crystal's structure and ground state.", "Dy is calculated as trivalent, with its 4f electrons held in the core, so their moment and levels are left out. Its PAW file is pslibrary's, regenerated with an added f projector that was set by agreement with VASP.", "Dy is really divalent in salts such as its diiodide, but is held trivalent here. So this crystal may really lie above a mixture that holds Dy²⁺."], "values": {"band_gap_eV": 1.33, "gap_type": "indirect, but nearly direct", "valence_top_at": "zone-boundary point k = (0.5, 0, 0)", "conduction_bottom_at": "zone-boundary point k = (0, 0.5, 0.5)", "least_direct_gap_eV": 1.35, "least_direct_gap_at": "zone-boundary point k = (0, 0.5, 0.5)"}, "structure": {"cell": {"a": 9.702, "b": 16.26, "c": 13.202, "beta": 121.04}, "sites": [["Dy", "4e", -0.0005, 0.0557, 0.2628], ["Dy", "4e", 0.0106, 0.6635, 0.7228], ["Dy", "4e", 0.165, 0.0437, 0.037], ["Dy", "4e", 0.2225, 0.6858, 0.5548], ["Dy", "4e", 0.3655, 0.5572, 0.8137], ["C", "4e", 0.072, 0.5303, 0.67], ["C", "4e", 0.1304, 0.5885, 0.6196], ["Br", "4e", 0.0856, 0.1975, 0.1692], ["Br", "4e", 0.0954, 0.0695, 0.6487], ["Br", "4e", 0.1039, 0.6914, 0.1414], ["Br", "4e", 0.2904, 0.1777, 0.9682], ["Br", "4e", 0.3104, 0.6829, 0.9403], ["Br", "4e", 0.3133, 0.5659, 0.4434], ["Br", "4e", 0.3156, 0.0592, 0.4603], ["Br", "4e", 0.4786, 0.0672, 0.2398], ["Br", "4e", 0.4809, 0.1814, 0.7446]], "relaxed_in": "r²SCAN+rVV10", "starting_structure": "a measured one from the Crystallography Open Database"}, "ground_state": {"method": "r²SCAN+rVV10", "program": "our DFT code", "energy_above_hull_meV_per_atom": 0, "band_gap_eV": 0.86, "magnetic_order_without_4f_moments": "none"}, "run_times": {"this_property": ["Our DFT code, HSE06 single point with band energies (64 atoms, 3 k-points, bands at 8 k-points): 30 min on 32 vCPUs (AMD EPYC)."]}}